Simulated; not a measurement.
{"series": "The residual resistivity of CoAl (CsCl type) with vacancies on sites of Co", "what_changes": "their number", "about": "These values are gathered from the members' own records, and the series may have further members that aren't given here. A pair of members is compared in the methods that have both. The methods disagree on it if two put it in opposite orders, each by more than any stated margin, and it's otherwise too close to tell if one is within that margin. Signs are counted likewise. A percentage is null where the mean size is within the margin. Agreement between methods doesn't show that they're right.", "quantities": [{"quantity": "the residual resistivity, in µΩ·cm", "methods_and_checks": ["The Kubo–Greenwood formula on plane-wave DFT in VASP, with our own extrapolation from an added scattering rate η to none, in three random supercells of about 200 sites, with their atoms at rest after relaxations by a learned potential and then PBEsol. The cells' scatter leaves a value unsure by several per cent or more, in all the methods alike, so close members' order is unsure. We didn't calculate whether a crystal would hold so much disorder. We compared about 680 of our results with about 3 defects for each 100 sites, in PBEsol, with the dilute limit by another method and program, which they needn't match exactly. In hosts with ample carriers, about 530 defects with no spin gave a median of 0.99 times that limit, with four fifths between 0.78 and 1.22 times, and all between 0.3 and 2.5. Another 70 weak scatterers, whose limit is under 5 µΩ·cm, gave 0.8 to 2.3 times, and 34 that were run with spin 0.2 to 1.9. In semimetals and other hosts with few carriers, 46 gave 0.1 to 3.3 times. That leaves out the cases that we call unresolved and ten whose guests lay in another place, and no larger amount was compared. The functionals share these errors, so their spread is no bound on them. This method narrowly passed its lab check on crystals. r²SCAN (or PBEsol, for three with moments) was off by a factor of 1.32 on average, where our limit for passing is 1.35, against the measured residual resistivities of 21 crystals with 2 to 26% of vacancies or solutes. It gave 0.6 to 1.3 times the measured value, but 3.5 times for one nitride whose perfect crystal is unstable. It put in the right order all ten pairs that differ only in amount, and whose measured values differ by over 20%. None had interstitials or exchanged atoms, and none was of NiAl, TiN, Ru, Mo, Rh or Ir."], "members": [{"member": "2.8 for each 100 of all its sites, which is 6% of its Co sites", "note": "In r²SCAN the cells differ so much that the value is over 15% unsure. In PBEsol, r²SCAN and LDA a higher range of η moves the value by over 20%. Its moments began parallel, and its electrons' spins never flip. Unaligned moments or spin–orbit coupling could raise the value. r²SCAN tends to overestimate metals' moments. "}, {"member": "6.1 for each 100 of all its sites, which is 12% of its Co sites", "note": "In PBEsol and LDA the cells differ so much that the value is over 15% unsure. Its moments began parallel, and its electrons' spins never flip. Unaligned moments or spin–orbit coupling could raise the value. r²SCAN tends to overestimate metals' moments. ", "PBEsol": 75.1, "r²SCAN": 77.5, "LDA": 75.0}, {"member": "11.8 for each 100 of all its sites, which is 24% of its Co sites", "note": "Its moments began parallel, and its electrons' spins never flip. Unaligned moments or spin–orbit coupling could raise the value. r²SCAN tends to overestimate metals' moments.", "PBEsol": 107.0, "r²SCAN": 110.0, "LDA": 104.0}]}]}